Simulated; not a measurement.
{"formula": "LiB3O5", "space_group": "Pna2_1", "property": "an insulator's quasiparticle gap, with spin–orbit coupling", "method": {"name": "G₀W₀ with spin–orbit coupling, starting from the crystal as relaxed in r²SCAN", "program": "dft", "run_in": "G₀W₀ from r²SCAN", "as_run": ["G₀W₀ from r²SCAN, by the DFT code, on the structure that r²SCAN relaxed in the DFT code, with the screening's full dependence on frequency and without phonons."], "in_general": "One step of many-body perturbation theory corrects the band edges, usually r²SCAN's. With elements beyond Ni, each then moves as spin–orbit coupling moves it in r²SCAN. Excitons and phonons are left out. On 23 heavy-atom crystals it missed measured gaps by 0.2 eV on average and 0.9 at worst, mostly too wide. Beyond those, CsF's was 0.8 too narrow. Copper's filled d levels make gaps about 1 eV too narrow, probably partly because our basis is incomplete. The DFT code calculates the quasiparticle levels, and r²SCAN's with and without the coupling. Our own scripts extrapolate the first in plane waves and k-points, interpolate them onto the crystal's denser bands, and add the coupling's effect.", "caveats": ["Leaving out phonons usually makes such a gap too wide, but G₀W₀ itself can fall short here, and the two errors then partly cancel: against measured gaps with the phonons' narrowing removed, G₀W₀ from r²SCAN was 0.3 eV too narrow in MgO and 0.9 in LiF.", "No parameter was fitted to measurement, but r²SCAN is G₀W₀'s usual start here because it came nearest to measured gaps in tests, which may have included this crystal."]}, "notes": ["G₀W₀ from r²SCAN, by the DFT code, on the structure that r²SCAN relaxed in the DFT code, with the screening's full dependence on frequency and without phonons.", "Leaving out phonons usually makes such a gap too wide, but G₀W₀ itself can fall short here, and the two errors then partly cancel: against measured gaps with the phonons' narrowing removed, G₀W₀ from r²SCAN was 0.3 eV too narrow in MgO and 0.9 in LiF."], "structure": {"cell": {"a": 8.384, "b": 7.346, "c": 5.188}, "sites": [["Li", "4a", 0.0826, 0.0684, 0], ["B", "4a", 0.0093, 0.6647, 0.1367], ["B", "4a", 0.1576, 0.7486, 0.7589], ["B", "4a", 0.1949, 0.4422, 0.9405], ["O", "4a", 0.0589, 0.7986, 0.9628], ["O", "4a", 0.0853, 0.5032, 0.141], ["O", "4a", 0.1164, 0.2941, 0.7932], ["O", "4a", 0.1601, 0.8733, 0.5635], ["O", "4a", 0.2405, 0.5901, 0.7595]], "relaxed_in": "r²SCAN", "starting_structure": "a measured one from the Crystallography Open Database"}, "values": {"band_gap_by_G₀W₀_in_eV": 10.01, "least_direct_gap_by_G₀W₀_in_eV": 10.01, "excess_of_the_least_direct_gap_over_the_band_gap_by_G₀W₀_in_eV": 0}, "notes_on_the_results": {"notes": ["Band gap by G₀W₀: 10.01 eV, direct, at Γ. Other k-points, in another valley or along a flat band, lie so near an edge in energy that whether the gap is direct is too close to tell. Taken at face value, the valence band is 0.02 eV lower at a point near k = (0, 0.33, 0) than at Γ. Here k is in the reciprocal axes of the conventional cell. No atom is heavy enough for spin–orbit coupling to matter, so it wasn't calculated.", "In r²SCAN, G₀W₀'s two edge states lie 7.16 eV apart. With bare exact exchange in place of r²SCAN's exchange and correlation they would lie 17.0 eV apart, so screening takes back 7.0 eV. The quasiparticles' weights Z are 0.82 at the top and 0.87 at the bottom.", "Convergence: 24 k-points, with the screening and the empty bands cut off at 100 eV, give an unconverged 9.36 eV. Extrapolating the mesh, from 12 and 24 points, changes that by 0.00 eV. Extrapolating the basis, by runs with harder PAW files and cutoffs of up to 260 eV on a coarser mesh, and by a remainder that is fitted to higher cutoffs in small cells, changes it by +0.65 eV. The numerical error is about ±0.10 eV, mostly from the basis."], "on_the_method": {"caveats": ["The numerical error is about ±0.10 eV, mostly from the basis."], "uncertainty_of_the_calculation": {"band gap": "0.1 eV"}}}, "run_times": {"this_calculation": ["G₀W₀@r²SCAN quasiparticle energies with their ground state, 4 runs (36 atoms): from 2.3 min (2 k-points, 810 bands, 100 eV screening cutoff) to 18 min (2 k-points, 1,622 bands, 165 eV screening cutoff) on 4 vCPUs, summing to 39 min.", "G₀W₀@r²SCAN quasiparticle energies with their ground state, 2 runs (36 atoms): 17 min (2 k-points, 3,126 bands, 260 eV screening cutoff) and 25 min (24 k-points, 810 bands, 100 eV screening cutoff) on 16 vCPUs (Intel Xeon).", "r²SCAN single point with band energies (36 atoms, 45 k-points, bands at 10 k-points): 13 s on 16 vCPUs (Intel Xeon).", "Together these used 14 vCPU-hours."]}}